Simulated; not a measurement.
{"material": "Tl(0001) on Li₂SiO₃(100) (lithium metasilicate structure)", "family": "metal films on oxides and halides", "design": {"metal": "Tl(0001)", "substrate": "Li2SiO3(100)"}, "interface": "Tl(0001) on Li₂SiO₃(100) (lithium metasilicate structure)", "metal_structure": "hcp", "model": "A clean film on a clean face, at 0 K. It is strained to a common cell with at least six of its atoms to a layer, and never to a smaller one or a multiple of that, even where the two lattices match, so it usually meets the face at many different sites. The work of adhesion is the work to part them, or twice the metal's surface energy if that is less. The contact angle follows from it by the Young–Dupré equation.", "method": "r²SCAN+rVV10 with PAW at 450 eV, in the DFT code. The learned potential PET-MAD searched for the face's reconstruction and the film's placing, and DFT relaxed the lowest that it found, with the ceramic's lower half held and the film's outer layers rigid. There is no dipole correction. Each material's crystal and surface energy, and an insulator's band edges, were calculated once beforehand, and aren't among this design's timed runs.", "check_against_measurements": {"summary": "The work of adhesion was compared with published wetting, mostly read at second hand (Harding 1970, Ogino 1973, Li 1992, Gladkikh 2015, and others). Nearly all is of liquid drops, whose works were divided by 0.78, the median ratio of the liquids' measured tensions to the calculated surface energies. On 46 pairs, changes were 0.73 J/m² off, against 0.84 for predicting none, but changes of substrate alone were no better than predicting none, and Fe, Co and Ni on silica came out about 1 J/m² too low. So the least change is supported only for a change of metal. A single contact angle, fitted to all pairs, does better, at 0.60. Pairs that reacted in the laboratory were left out, though some are allowed here, such as Ti on MgO. The angle was not scored, and the height and the barrier are unchecked. Three pairs that were found later, on Y₂O₃ and BaTiO₃, were missed by 0.4 to 0.6 J/m², and leave those figures nearly as they are. Only 16 of the listed crystals were compared, so the rest are unchecked, as are films of Sb, Bi and compounds.", "properties": {"work of adhesion": {"bar": "missed, with an error in a change of 0.73 J/m² where at most 0.45 was allowed, and 73% of signs right where 80% were needed", "least_change_taken_as_resolved": "0.8 J/m²"}}, "failed": {"a work of adhesion's change between two substrates": "an error in a change of 0.68 J/m², against a bar of 0.45 and 0.60 for predicting no change"}}, "work_of_adhesion_J_per_m2": 0.31, "work_to_part_J_per_m2": 0.31, "work_to_part_before_sides_relax_J_per_m2": 0.32, "work_to_part_by_PET_MAD_J_per_m2": 0.19, "contact_angle_degrees": 110, "metal_surface_energy_J_per_m2": 0.47, "ceramic_surface_energy_mean_of_both_faces_J_per_m2": 0.81, "first_layer_above_highest_ceramic_atom_angstrom": 2.88, "first_layer_to_nearest_ceramic_atom": {"Tl–Li": {"least_angstrom": 3.09, "mean_angstrom": 3.33}, "Tl–O": {"least_angstrom": 3.04, "mean_angstrom": 3.37}, "Tl–Si": {"least_angstrom": 4.37, "mean_angstrom": 4.6}}, "in_the_top_angstrom_of_a_cell_of_the_bare_face": "2 Li and 2 O", "area_angstrom2": 99.3, "film_principal_strains": [0.0261, 0.0202], "angle_as_laid_between_film_shortest_in_plane_bond_and_face_shortest_repeat_degrees": 29.9, "k_mesh": [3, 3, 1], "electron_barrier_with_HSE06_edges_eV": 3.32, "ceramic_HSE06_gap_on_its_mesh_eV": 7.23, "barrier_range_over_the_middle_atoms_eV": 0.14, "barrier_definition": "The bulk's HSE06 conduction edge, lined up on the electrostatic potential at the slab's middle atoms, less the slab's r²SCAN+rVV10 Fermi level. The range is the span of those atoms' line-ups. That span is between single sites of a thin, relaxed slab, and isn't the mean's error. In 173 test designs the innermost atoms alone moved the mean by at most about 0.25 eV.", "bulk_HSE06_and_r2SCAN_edges_seconds_on_16_CPUs": 12, "crystals": ["Li₂SiO₃ is indexed in Cmc21, with a = 9.319 Å, b = 5.339 Å, c = 4.650 Å, as DFT relaxed it. It started from the Crystallography Open Database's entry 1572506, which PET-MAD relaxed first."], "structure_relaxed_by_PET_MAD": {"cell_angstrom": [[-10.679, 0.0, 0.0], [5.339, -9.301, 0.0], [0.0, 0.0, 29.793]], "elements": ["Li", "Li", "Li", "Li", "Li", "Li", "Li", "Li", "O", "O", "O", "O", "O", "O", "O", "O", "Si", "Si", "Si", "Si", "Si", "Si", "Si", "Si", "O", "O", "O", "O", "O", "O", "O", "O", "O", "O", "O", "O", "O", "O", "O", "O", "Li", "Li", "Li", "Li", "Li", "Li", "Li", "Li", "Li", "Li", "Li", "Li", "Li", "Li", "Li", "Li", "O", "O", "O", "O", "O", "O", "O", "O", "Si", "Si", "Si", "Si", "Si", "Si", "Si", "Si", "O", "O", "O", "O", "O", "O", "O", "O", "O", "O", "O", "O", "O", "O", "O", "O", "Li", "Li", "Li", "Li", "Li", "Li", "Li", "Li", "Tl", "Tl", "Tl", "Tl", "Tl", "Tl", "Tl", "Tl", "Tl", "Tl", "Tl", "Tl", "Tl", "Tl", "Tl", "Tl", "Tl", "Tl", "Tl", "Tl", "Tl", "Tl", "Tl", "Tl", "Tl", "Tl", "Tl", "Tl", "Tl", "Tl", "Tl", "Tl", "Tl", "Tl", "Tl", "Tl"], "positions_angstrom": [[-4.538, -2.345, 5.5], [0.801, -2.345, 5.5], [0.801, -6.996, 5.5], [-4.538, -6.996, 5.5], [-0.801, -4.671, 5.5], [-6.14, -4.671, 5.5], [-0.801, -0.02, 5.5], [-6.14, -0.02, 5.5], [-4.352, -4.212, 5.651], [0.988, -4.212, 5.651], [0.988, -8.863, 5.651], [-4.352, -8.863, 5.651], [-0.987, -1.887, 5.651], [-6.327, -1.887, 5.651], [-6.327, -6.538, 5.651], [-0.987, -6.538, 5.651], [-1.743, -2.292, 6.988], [-7.082, -2.292, 6.988], [3.597, -6.943, 6.988], [-1.743, -6.943, 6.988], [-3.597, -4.618, 6.988], [1.743, -4.618, 6.988], [1.743, -9.268, 6.988], [-3.597, -9.268, 6.988], [-2.046, -3.95, 6.983], [-7.385, -3.95, 6.983], [3.294, -8.6, 6.983], [-2.046, -8.6, 6.983], [-3.294, -1.625, 6.983], [-8.633, -1.625, 6.983], [2.046, -6.275, 6.983], [-3.294, -6.275, 6.983], [-1.012, -1.914, 8.359], [-6.351, -1.914, 8.359], [-6.351, -6.565, 8.359], [-1.012, -6.565, 8.359], [-4.328, -4.24, 8.359], [1.012, -4.24, 8.359], [1.012, -8.89, 8.359], [-4.328, -8.89, 8.359], [-0.838, -4.645, 8.622], [-6.178, -4.645, 8.622], [4.501, -9.295, 8.622], [-0.838, -9.295, 8.622], [-4.501, -2.32, 8.622], [0.838, -2.32, 8.622], [0.838, -6.97, 8.622], [-4.501, -6.97, 8.622], [-1.84, -2.317, 10.028], [-7.182, -2.317, 10.023], [3.5, -6.983, 10.022], [-1.84, -6.978, 10.024], [-3.501, -4.646, 10.028], [1.839, -4.647, 10.024], [1.832, -9.303, 10.027], [-3.506, -9.301, 10.026], [-1.647, -4.235, 10.336], [-6.989, -4.235, 10.326], [3.686, -8.904, 10.323], [-1.649, -8.899, 10.325], [-3.699, -1.92, 10.338], [-9.038, -1.92, 10.331], [1.651, -6.566, 10.33], [-3.693, -6.564, 10.331], [-4.422, -2.299, 11.706], [0.919, -2.293, 11.701], [0.924, -6.952, 11.694], [-4.422, -6.95, 11.694], [-0.923, -4.623, 11.7], [-6.267, -4.624, 11.691], [4.411, -9.278, 11.693], [-0.925, -9.268, 11.696], [-4.719, -3.955, 11.722], [0.626, -3.951, 11.73], [0.629, -8.607, 11.708], [-4.718, -8.607, 11.7], [-0.632, -1.634, 11.721], [-5.97, -1.626, 11.726], [-5.974, -6.28, 11.706], [-0.625, -6.28, 11.706], [-3.67, -1.894, 13.053], [-8.996, -1.87, 13.037], [1.677, -6.549, 13.041], [-3.678, -6.553, 13.045], [-1.678, -4.235, 13.052], [-7.032, -4.215, 13.032], [3.66, -8.863, 13.033], [-1.68, -8.844, 13.033], [-3.486, -4.678, 13.198], [1.854, -4.678, 13.175], [-3.463, -0.018, 13.173], [-8.811, 0.015, 13.16], [-1.872, -2.356, 13.204], [-7.206, -2.333, 13.161], [3.475, -7.0, 13.165], [-1.875, -6.963, 13.168], [-3.642, -11.146, 15.988], [-6.886, -4.601, 15.914], [-10.334, -10.952, 15.853], [-5.163, -7.645, 15.968], [-14.164, -4.686, 16.376], [-7.021, -10.524, 16.247], [-12.382, -8.185, 16.132], [-10.977, -4.599, 15.842], [-9.001, -7.428, 16.022], [-5.357, -11.947, 18.869], [-8.833, -5.511, 18.766], [-1.67, -11.812, 18.774], [-7.096, -8.634, 18.853], [-5.303, -5.704, 18.912], [-8.813, -11.889, 18.891], [-3.607, -8.878, 18.829], [-12.314, -5.859, 18.84], [-10.524, -8.853, 18.853], [-3.502, -10.878, 21.535], [-7.062, -4.678, 21.535], [-10.621, -10.878, 21.535], [-5.282, -7.778, 21.535], [-14.181, -4.678, 21.535], [-7.062, -10.878, 21.535], [-12.401, -7.778, 21.535], [-10.621, -4.678, 21.535], [-8.841, -7.778, 21.535], [-5.282, -11.912, 24.294], [-8.841, -5.711, 24.294], [-1.722, -11.912, 24.294], [-7.062, -8.811, 24.294], [-5.282, -5.711, 24.294], [-8.841, -11.912, 24.294], [-3.502, -8.811, 24.294], [-12.401, -5.711, 24.294], [-10.621, -8.811, 24.294]]}, "structure_relaxed_by_DFT": {"cell_angstrom": [[-10.679, 0.0, 0.0], [5.339, -9.301, 0.0], [0.0, 0.0, 29.793]], "elements": ["Li", "Li", "Li", "Li", "Li", "Li", "Li", "Li", "O", "O", "O", "O", "O", "O", "O", "O", "Si", "Si", "Si", "Si", "Si", "Si", "Si", "Si", "O", "O", "O", "O", "O", "O", "O", "O", "O", "O", "O", "O", "O", "O", "O", "O", "Li", "Li", "Li", "Li", "Li", "Li", "Li", "Li", "Li", "Li", "Li", "Li", "Li", "Li", "Li", "Li", "O", "O", "O", "O", "O", "O", "O", "O", "Si", "Si", "Si", "Si", "Si", "Si", "Si", "Si", "O", "O", "O", "O", "O", "O", "O", "O", "O", "O", "O", "O", "O", "O", "O", "O", "Li", "Li", "Li", "Li", "Li", "Li", "Li", "Li", "Tl", "Tl", "Tl", "Tl", "Tl", "Tl", "Tl", "Tl", "Tl", "Tl", "Tl", "Tl", "Tl", "Tl", "Tl", "Tl", "Tl", "Tl", "Tl", "Tl", "Tl", "Tl", "Tl", "Tl", "Tl", "Tl", "Tl", "Tl", "Tl", "Tl", "Tl", "Tl", "Tl", "Tl", "Tl", "Tl"], "positions_angstrom": [[-4.538, -2.345, 5.5], [0.801, -2.345, 5.5], [0.801, -6.996, 5.5], [-4.538, -6.996, 5.5], [-0.801, -4.671, 5.5], [-6.14, -4.671, 5.5], [-0.801, -0.02, 5.5], [-6.14, -0.02, 5.5], [-4.352, -4.212, 5.651], [0.988, -4.212, 5.651], [0.988, -8.863, 5.651], [-4.352, -8.863, 5.651], [-0.987, -1.887, 5.651], [-6.327, -1.887, 5.651], [-6.327, -6.538, 5.651], [-0.987, -6.538, 5.651], [-1.743, -2.292, 6.988], [-7.082, -2.292, 6.988], [3.597, -6.943, 6.988], [-1.743, -6.943, 6.988], [-3.597, -4.618, 6.988], [1.743, -4.618, 6.988], [1.743, -9.268, 6.988], [-3.597, -9.268, 6.988], [-2.046, -3.95, 6.983], [-7.385, -3.95, 6.983], [3.294, -8.6, 6.983], [-2.046, -8.6, 6.983], [-3.294, -1.625, 6.983], [-8.633, -1.625, 6.983], [2.046, -6.275, 6.983], [-3.294, -6.275, 6.983], [-1.012, -1.914, 8.359], [-6.351, -1.914, 8.359], [-6.351, -6.565, 8.359], [-1.012, -6.565, 8.359], [-4.328, -4.24, 8.359], [1.012, -4.24, 8.359], [1.012, -8.89, 8.359], [-4.328, -8.89, 8.359], [-0.838, -4.645, 8.622], [-6.178, -4.645, 8.622], [4.501, -9.295, 8.622], [-0.838, -9.295, 8.622], [-4.501, -2.32, 8.622], [0.838, -2.32, 8.622], [0.838, -6.97, 8.622], [-4.501, -6.97, 8.622], [-1.834, -2.311, 10.046], [-7.175, -2.31, 10.044], [3.505, -6.972, 10.042], [-1.835, -6.966, 10.043], [-3.502, -4.636, 10.043], [1.836, -4.639, 10.042], [1.833, -9.294, 10.044], [-3.505, -9.291, 10.044], [-1.634, -4.238, 10.315], [-6.979, -4.238, 10.314], [3.697, -8.9, 10.312], [-1.638, -8.894, 10.313], [-3.702, -1.92, 10.316], [-9.043, -1.917, 10.316], [1.644, -6.567, 10.311], [-3.702, -6.564, 10.312], [-4.419, -2.292, 11.695], [0.921, -2.287, 11.696], [0.928, -6.945, 11.688], [-4.421, -6.944, 11.688], [-0.918, -4.619, 11.692], [-6.263, -4.617, 11.691], [4.414, -9.27, 11.692], [-0.92, -9.263, 11.692], [-4.715, -3.95, 11.711], [0.63, -3.946, 11.717], [0.632, -8.602, 11.704], [-4.715, -8.601, 11.696], [-0.63, -1.626, 11.714], [-5.968, -1.622, 11.711], [-5.971, -6.273, 11.705], [-0.621, -6.276, 11.698], [-3.657, -1.883, 13.03], [-8.988, -1.862, 13.024], [1.69, -6.53, 13.021], [-3.662, -6.543, 13.025], [-1.684, -4.226, 13.028], [-7.031, -4.201, 13.023], [3.656, -8.849, 13.024], [-1.682, -8.844, 13.022], [-3.481, -4.671, 13.197], [1.853, -4.662, 13.201], [-3.468, -0.014, 13.212], [-8.816, 0.022, 13.198], [-1.869, -2.36, 13.215], [-7.196, -2.322, 13.198], [3.482, -6.985, 13.202], [-1.861, -6.962, 13.193], [-3.589, -11.011, 16.09], [-6.973, -4.644, 16.03], [-10.483, -10.916, 15.971], [-5.227, -7.72, 16.016], [-14.146, -4.669, 16.282], [-7.055, -10.66, 16.187], [-12.39, -7.965, 16.19], [-10.805, -4.67, 15.992], [-8.899, -7.61, 16.09], [-5.323, -11.948, 18.774], [-8.867, -5.651, 18.736], [-1.69, -11.896, 18.732], [-7.07, -8.74, 18.778], [-5.301, -5.727, 18.79], [-8.842, -11.88, 18.795], [-3.549, -8.851, 18.771], [-12.383, -5.763, 18.801], [-10.588, -8.843, 18.777], [-3.499, -10.869, 21.334], [-7.059, -4.668, 21.334], [-10.618, -10.869, 21.334], [-5.279, -7.769, 21.334], [-14.178, -4.668, 21.334], [-7.059, -10.869, 21.334], [-12.398, -7.769, 21.334], [-10.618, -4.668, 21.334], [-8.839, -7.769, 21.334], [-5.279, -11.902, 24.092], [-8.839, -5.702, 24.092], [-1.72, -11.902, 24.092], [-7.059, -8.802, 24.092], [-5.279, -5.702, 24.092], [-8.839, -11.902, 24.092], [-3.499, -8.802, 24.092], [-12.398, -5.702, 24.092], [-10.618, -8.802, 24.092]]}, "run_times": ["search of a film's placings with PET-MAD (132 atoms): 72 s on 16 vCPUs (AMD EPYC).", "r²SCAN+rVV10 relaxation of a slab, 5 runs (36 to 132 atoms): 60 to 331 s each on 16 vCPUs (AMD EPYC, Intel Xeon).", "r²SCAN+rVV10 levels of a slab (132 atoms): 80 s on 16 vCPUs (Intel Xeon)."]}